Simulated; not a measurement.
{"formula": "KNa2PbF8", "space_group": "P2/m", "property": "relaxed structure and formation energy", "method": {"name": "r²SCAN", "program": "dft", "known_error": "On oxides and halides in our tests, it missed measured formation enthalpies by 0.07 eV per atom and volumes by 1% on average. Its competing phases and elements may have used any of our builds. Put on one zero, their energies agreed within 0.13 meV per atom in nine of ten, but about one magnetic run in fifty ended in another state."}, "notes": ["The values with spin–orbit coupling rest on a further run, with no atom moved and the spins started along c. All the others leave it out. In our tests on four compounds of Pb, formation energies lay 0.12 eV per atom below measured enthalpies on average without the coupling, and 0.03 below with it.", "The hull is built from a list of measured and predicted phases of these elements, in the same method. Most of those were relaxed by a learned potential and then loosely by DFT, which in a few left the potential's cell as it was.", "Without spin–orbit coupling, which lowers free atoms of Tl, Pb, Bi and Po, the cohesive energy is too high.", "A label such as F1 counts that element's sites, in the structure's order.", "The formation energy is relative to bcc K, bcc Na, fcc Pb and F₂ molecules.", "Our list of phases has no other structure of this formula, so none was compared.", "Its gap is called direct or indirect in the zone of the magnetic cell, which is twice as large as the crystal's primitive cell and folds its bands.", "Where the moments lie on non-metals, the gap in r²SCAN can be far narrower than a hybrid functional's.", "r²SCAN can choose the wrong magnetic order, or give one to a crystal that really has none."], "structure": {"cell": {"a": 5.077, "b": 7.682, "c": 4.971, "beta": 90.89}, "sites": [["K", "1a", 0, 0, 0], ["Na", "2l", 0.5, 0.2737, 0.5], ["Pb", "1b", 0, 0.5, 0], ["F", "2m", 0.3126, 0, 0.4472], ["F", "2n", 0.2521, 0.5, 0.3335], ["F", "4o", 0.2236, 0.2981, 0.8458]], "relaxed_in": "r²SCAN", "before_relaxation": {"source": "a calculated one from the Alexandria database", "space_group": "P2/m", "cell": {"a": 5.14, "b": 7.738, "c": 5.225, "beta": 90.41}, "sites": [["K", "1a", 0, 0, 0], ["Na", "2l", 0.5, 0.2793, 0.5], ["Pb", "1b", 0, 0.5, 0], ["F", "2m", 0.3217, 0, 0.4284], ["F", "2n", 0.2639, 0.5, 0.311], ["F", "4o", 0.213, 0.297, 0.8321]]}}, "values": {"formation_energy_eV_per_atom": -2.43, "energy_above_hull_meV_per_atom": 22, "cohesive_energy_eV_per_atom": 3.5, "band_gap_eV": 2.47, "gap_is_direct": false, "least_direct_gap_eV": 2.49, "density_g_per_cm3": 3.81, "volume_Å3_per_atom": 16.15, "magnetic_order": "antiferromagnetic", "kind_of_order_is_decided_in_this_method": true, "net_moment_μB_per_formula_unit": 0.0, "formation_energy_with_spin_orbit_eV_per_atom": -2.405, "band_gap_with_spin_orbit_eV": 2.47, "dimensions_of_bonding": 3, "is_polar": false, "nearest_neighbours_Å": {"F–F": 1.97, "Pb–F": 2.08, "Na–F": 2.24, "K–F": 2.67}, "neighbours": {"K": "8 F (4 at 2.67, 2 at 2.71 and 2 at 3.19 Å)", "Na": "6 F (2 at 2.24, 2 at 2.29 and 2 at 2.32 Å)", "Pb": "6 F at 2.08 Å [PbF₆ octahedron, angles 83 to 97°]", "F1": "1 F at 1.97 Å, 2 Na at 2.32 Å and 2 K at 2.71 and 3.19 Å", "F2": "1 Pb at 2.08 Å and 2 Na at 2.29 Å", "F3": "1 Pb at 2.08 Å, 1 Na at 2.24 Å and 1 K at 2.67 Å"}, "shortest_distances_of_other_pairs_Å": {"Na–Na": 3.48, "K–Pb": 3.84, "Na–Pb": 3.93}, "lowest_mixture_of_other_formulas": [{"formula": "Na2PbF6", "space_group": "P4_2/mnm", "share_of_atoms": 0.375, "formation_energy_eV_per_atom": -2.577, "structure_is_by_analogy": true}, {"formula": "KNaPbF6", "space_group": "Pna2_1", "share_of_atoms": 0.375, "formation_energy_eV_per_atom": -2.605, "structure_is_by_analogy": true}, {"formula": "KF3", "space_group": "Pnma", "share_of_atoms": 0.167, "formation_energy_eV_per_atom": -1.571, "structure_is_by_analogy": true}, {"formula": "NaF", "space_group": "Fm-3m", "share_of_atoms": 0.083, "formation_energy_eV_per_atom": -2.951, "structure_is_from": "the Materials Project"}], "energy_above_that_mixture_meV_per_atom": 22}, "notes_on_the_results": {"notes": ["DFT reaches this structure both by itself and after a learned potential has taken the relaxation's first steps. No distortion of lower symmetry was looked for, except any that an order of spins or orbitals brings, so the crystal may be unstable against one.", "Through its 6 F, Na shares edges with 2 Na, and corners with 4 Pb. Through its 6 F, Pb shares corners with 8 Na. That count leaves out K."]}, "run_times": {"relaxation_and_ground_state": ["The learned potential PET-MAD, first guess at the structure, which DFT may not use (12 atoms): 11 s on 4 vCPUs (Intel Xeon).", "r²SCAN single point, 9 runs (12 atoms): from 9 s to 17 s (both of those: 72 k-points, spin-polarised, light settings) on 4 vCPUs (Intel Xeon), summing to 1.8 min.", "r²SCAN single point, 16 runs (spin-polarised): from 5 s (24 atoms, 36 k-points, light settings) to 15 s (24 atoms, 96 k-points) on 16 vCPUs, summing to 2.4 min.", "r²SCAN relaxation, 3 runs (12 atoms, spin-polarised): from 7 s (60 k-points, 2 steps) to 34 s (192 k-points, 10 steps) on 16 vCPUs (Intel Xeon), summing to 49 s.", "r²SCAN single point (12 atoms, 60 k-points, spin-polarised, light settings): 1.8 min on 4 vCPUs (Intel Xeon).", "r²SCAN single point with band energies, 3 runs (24 atoms, spin-polarised): from 13 s (16 k-points, bands at 11 k-points) to 37 s (96 k-points, bands at 66 k-points) on 16 vCPUs (Intel Xeon), summing to 76 s.", "r²SCAN+SOC single point with band energies (24 atoms, 16 k-points, bands at 11 k-points): 26 s on 16 vCPUs (Intel Xeon).", "Together these used 94 vCPU-minutes."]}}